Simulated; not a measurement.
{"formula": "Y4InAl3", "space_group": "P4/mmm", "property": "plasma frequency and Fermi velocity", "method": {"name": "r²SCAN", "program": "The DFT code and BoltzTraP2 26.3.1", "known_error": "In our tests on 28 metals, its plasma frequencies missed the measured ones by 13% in the median and were mostly too high, most of all in the magnets Fe and FeSn, at 1.7 and 2.6 times the measured."}, "notes": ["BoltzTraP2 interpolated the bands from 1755 irreducible k-points. The sums over the Fermi surface are at 300 K, without spin–orbit coupling. The plasma frequency is Drude's, unscreened. All electrons are taken to have one mean free path λ, which isn't calculated. Correlations that make electrons heavier are left out."], "values": {"plasma_frequency_eV": 3.2, "rms_fermi_velocity_1e5_m_per_s": 5.18, "resistivity_times_mean_free_path_1e-16_ohm_m2": 28.3, "lowest_plasma_frequency_eV": 2.35, "highest_plasma_frequency_eV": 3.55, "resistivity_times_mean_free_path_along_best_axis_1e-16_ohm_m2": 23.0, "resistivity_times_mean_free_path_along_worst_axis_1e-16_ohm_m2": 52.1}, "structure": {"cell": {"a": 3.627, "c": 14.694}, "sites": [["Y", "2g", 0, 0, 0.1346], ["Y", "2g", 0, 0, 0.3793], ["In", "1c", 0.5, 0.5, 0], ["Al", "1d", 0.5, 0.5, 0.5], ["Al", "2h", 0.5, 0.5, 0.2573]], "relaxed_in": "r²SCAN", "starting_structure": "a calculated one from the Alexandria database"}, "ground_state": {"method": "r²SCAN", "program": "dft", "energy_above_hull_meV_per_atom": 57, "magnetic_order": "none"}, "notes_on_the_results": {"notes": ["The plasma frequency is 3.55 eV in the ab plane and 2.35 along c, with a root mean square of 3.20. On their own k-mesh, these sums have 0.35 states per eV and atom at the Fermi level.", "The resistivity times λ is 23.0 × 10⁻¹⁶ Ω m² in the ab plane and 52.1 along c, with a harmonic mean of 28.3."]}, "run_times": {"this_property": ["r²SCAN single point with band energies, 2 runs (8 atoms, 256 k-points): 13 s (bands at 56 k-points) and 14 s (bands at 112 k-points) on 4 vCPUs (AMD EPYC).", "r²SCAN single point with band energies, 7 runs (8 atoms, 256 k-points): from 9 s (bands at 320 k-points) to 21 s (bands at 1,755 k-points) on 16 vCPUs (AMD EPYC), summing to 84 s.", "BoltzTraP2, band interpolation and Boltzmann transport, 5 runs (8 atoms, 7 bands): from 7 s (275 irreducible k-points) to 34 s (1,755 irreducible k-points) on 4 vCPUs (AMD EPYC), summing to 69 s.", "Together these used 29 vCPU-minutes."]}}